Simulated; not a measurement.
{"formula": "YCuF5", "space_group": "C2/c", "property": "effective masses", "method": {"name": "r²SCAN without spin–orbit coupling or phonons, as the bare bands' conductivity masses, averaged over each edge's carriers at 300 K", "program": "The DFT code and BoltzTraP2 26.3.1", "known_error": "We have no test on magnets or on bands as narrow as its electrons' and holes', whose masses depend strongly on the functional, and whose real carriers often hop as small polarons."}, "notes": ["A carrier's mass is the harmonic mean over directions.", "The distance to the next band is the least at one k-point, among the states within 0.1 eV of the edge.", "The moments are held in their order, which a real crystal may have lost at 300 K. Another order, even of nearly the same energy, can halve or double a heavy mass.", "Values are capped at 50 mₑ. A heavier mass is only rough, and the interpolation's noise can make it far too light.", "Coordinates of k are in the reciprocal axes of the conventional cell.", "The remaining notes are on the crystal's structure and ground state.", "r²SCAN can choose the wrong magnetic order, or give one to a crystal that really has none."], "caution": "Some of these results are doubtful; see the notes after them.", "structure": {"cell": {"a": 8.7, "b": 7.006, "c": 7.213, "beta": 113.21}, "sites": [["Y", "4e", 0, 0.4404, 0.25], ["Cu", "4a", 0, 0, 0], ["F", "4e", 0, 0.1115, 0.25], ["F", "8f", 0.0156, 0.3244, 0.9635], ["F", "8f", 0.2305, 0.0389, 0.6238]], "relaxed_in": "r²SCAN", "starting_structure": "a calculated one from the Alexandria database"}, "values": {"electron_mass_mₑ": 27, "electron_masses_by_direction_mₑ": {"at 14° from the normal to the bc plane": 18, "at 14° from c": 22, "along b": "over 50"}, "electron_density_of_states_mass_mₑ": 26, "effective_density_of_conduction_states_at_300_K_per_cm3": 3.3e+21, "conduction_bottom_at": "near k = (0.67, 0, −0.33)", "distance_to_the_next_conduction_band_of_its_spin_eV": 3.5, "hole_mass_mₑ": 9.2, "hole_masses_by_direction_mₑ": {"along b": 3.5, "along c": 30, "normal to the bc plane": "over 50"}, "hole_density_of_states_mass_mₑ": 14, "effective_density_of_valence_states_at_300_K_per_cm3": 1.3e+21, "valence_top_at": "zone-boundary point k = (0.5, 0.5, 0)", "distance_to_the_next_valence_band_of_its_spin_eV": 0.64}, "ground_state": {"method": "r²SCAN", "program": "dft", "energy_above_hull_meV_per_atom": 61, "magnetic_order": "antiferromagnetic"}, "notes_on_the_results": {"notes": ["Electrons, whose edge lies at a point near k = (0.67, 0, −0.33): 18.0 mₑ at 14° from the normal to the bc plane, 21.7 at 14° from c and 100 along b, with a harmonic mean of 26.9. Their density-of-states mass, with all bands and valleys, is 26.1 mₑ. At the edge's own wavevector, the next band of its spin lies 4.90 eV higher. Among the states within 0.1 eV of the edge, that vertical distance falls to about 3.50 eV.", "Holes, whose edge lies at the zone-boundary point k = (0.5, 0.5, 0): 3.52 mₑ along b, 29.7 along c and 130 normal to the bc plane, with a harmonic mean of 9.20. Their density-of-states mass, with all bands and valleys, is 13.5 mₑ. At the edge's own wavevector, the next band of its spin lies 0.73 eV lower. Among the states within 0.1 eV of the edge, that vertical distance falls to about 0.64 eV.", "HSE06 puts the conduction bottom at zone-boundary point k = (0.5, 0.5, 0), so the electrons' masses may differ from these.", "The gap of these bands, 1.63 eV, is well under HSE06's, 5.05, but HSE06 can overstate the gaps of such compounds, so either may be the nearer.", "The remaining notes are on the crystal's structure and ground state.", "Without a U, the gap in r²SCAN of a compound with moments on an open d shell can be several times too narrow."]}, "run_times": {"this_property": ["r²SCAN single point with band energies, 5 runs (14 atoms, 243 k-points, spin-polarised): from 24 s (bands at 1 k-point) to 51 s (bands at 320 k-points) on 16 vCPUs (AMD EPYC), summing to 2.9 min.", "BoltzTraP2, band interpolation and Boltzmann transport (14 atoms, 4 bands, 410 irreducible k-points): 4 s on 4 vCPUs (AMD EPYC).", "Together these used 47 vCPU-minutes."]}}